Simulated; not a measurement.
{"formula": "TmAgSe2", "space_group": "P2_12_12_1", "property": "band gap under pressure", "method": {"name": "r²SCAN, from cells of slightly less and more volume with the shape and atoms relaxed, at 0 K", "program": "our DFT code", "known_error": "In our tests of r²SCAN on nine mostly stiff crystals without moments, the gap's dE/d ln V was on average 1.0 eV from the measured one and its dE/dP 7 meV per GPa, though a soft crystal's error per GPa can be many times that; none of those tests used our PAW files with 4f in the core."}, "notes": ["With 4f held in the core, the band edges are those of the other electrons, and the real crystal may have a 4f level between them.", "The remaining notes are on the crystal's structure and ground state.", "Tm is calculated as trivalent, with its 4f electrons held in the core, so their moment and levels are left out. Its PAW file is pslibrary's, regenerated with an added f projector that was set by agreement with VASP.", "Tm's empty 4f level may really lie below the conduction band, and narrow the gap.", "r²SCAN puts Cu's and Ag's filled d levels too high, so such a compound's gap is typically 0.6 to 1.1 eV too narrow, and can close."], "structure": {"cell": {"a": 4.169, "b": 6.803, "c": 13.614}, "sites": [["Ag", "4a", 0.0122, 0.208, 0.3761], ["Tm", "4a", 0.2275, 0.7098, 0.3715], ["Se", "4a", 0.2271, 0.585, 0.7258], ["Se", "4a", 0.2324, 0.9846, 0.5276]], "relaxed_in": "r²SCAN", "starting_structure": "a calculated one from the Materials Project"}, "values": {"gap_slope_with_pressure_meV_per_GPa": -47.5, "gap_slope_with_log_volume_eV": 2.83, "least_direct_gap_slope_with_log_volume_eV": 2.83, "hydrostatic_bulk_modulus_GPa": 59.5}, "ground_state": {"method": "r²SCAN", "program": "our DFT code", "energy_above_hull_meV_per_atom": 5, "band_gap_eV": 1.61, "magnetic_order_without_4f_moments": "none"}, "notes_on_the_results": {"notes": ["With 2% less and more volume (steps of 0.02 in ln V), and the shape and atoms relaxed, the pressure changes by +1.23 and −1.15 GPa, which is a bulk modulus of 59.5 GPa. Each 1% of volume changes a by 0.42%, b by 0.38% and c by 0.21%.", "The r²SCAN gap changes by −58 meV when squeezed and by +55 meV when stretched, so dE/d ln V is 2.83 eV and dE/dP is −47.5 meV per GPa.", "The gap stays direct, so the least direct gap has nearly the same slope.", "The remaining notes are on the crystal's structure and ground state.", "The crystal lies 5 meV per atom above another structure of this formula, one built by analogy with a form of TmAgTe₂, in space group P-42_1m."]}, "run_times": {"this_property": ["Our DFT code, r²SCAN relaxation in a fixed cell, 6 runs (16 atoms, 96 k-points): from 25 s (1 step) to 62 s (5 steps) on 16 vCPUs, summing to 4.3 min.", "Our DFT code, r²SCAN single point with band energies, 3 runs (16 atoms, 24 k-points, bands at 39 k-points): 14 to 18 s each on 16 vCPUs (AMD EPYC), summing to 49 s.", "Together these used 82 vCPU-minutes."]}}